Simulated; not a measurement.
{"formula": "YZrZn", "space_group": "Cmcm", "property": "plasma frequency and Fermi velocity", "method": {"name": "r²SCAN", "program": "The DFT code and BoltzTraP2 26.3.1", "known_error": "In our tests on 28 metals, its plasma frequencies missed the measured ones by 13% in the median and were mostly too high, most of all in the magnets Fe and FeSn, at 1.7 and 2.6 times the measured."}, "notes": ["BoltzTraP2 interpolated the bands from 651 irreducible k-points. The sums over the Fermi surface are at 300 K, without spin–orbit coupling. The plasma frequency is Drude's, unscreened. All electrons are taken to have one mean free path λ, which isn't calculated. Correlations that make electrons heavier are left out."], "structure": {"cell": {"a": 3.397, "b": 16.008, "c": 5.01}, "sites": [["Y", "4c", 0, 0.0844, 0.25], ["Zr", "4c", 0, 0.7763, 0.25], ["Zn", "4c", 0, 0.4285, 0.25]], "relaxed_in": "r²SCAN", "starting_structure": "a calculated one from the Alexandria database"}, "values": {"plasma_frequency_eV": 3.45, "rms_fermi_velocity_1e5_m_per_s": 3.56, "resistivity_times_mean_free_path_1e-16_ohm_m2": 15.6, "lowest_plasma_frequency_eV": 2.96, "highest_plasma_frequency_eV": 3.99, "resistivity_times_mean_free_path_along_best_axis_1e-16_ohm_m2": 12.0, "resistivity_times_mean_free_path_along_worst_axis_1e-16_ohm_m2": 20.0}, "ground_state": {"method": "r²SCAN", "program": "dft", "energy_above_hull_meV_per_atom": 47, "magnetic_order": "none"}, "notes_on_the_results": {"notes": ["The plasma frequency is 3.99 eV along a, 3.32 along c and 2.96 along b, with a root mean square of 3.45. On their own k-mesh, these sums have 0.81 states per eV and atom at the Fermi level.", "The resistivity times λ is 12.0 × 10⁻¹⁶ Ω m² along a, 17.1 along c and 20.0 along b, with a harmonic mean of 15.6."]}, "run_times": {"this_property": ["r²SCAN single point with band energies (6 atoms, 360 k-points, bands at 108 k-points): 14 s on 4 vCPUs (AMD EPYC).", "r²SCAN single point with band energies, 4 runs (6 atoms, 360 k-points): from 6 s (bands at 320 k-points) to 12 s (bands at 651 k-points) on 16 vCPUs, summing to 35 s.", "BoltzTraP2, band interpolation and Boltzmann transport, 3 runs (6 atoms, 6 bands): from 3 s (108 irreducible k-points) to 5 s (651 irreducible k-points) on 4 vCPUs (AMD EPYC), summing to 11 s.", "Together these used 11 vCPU-minutes."]}}